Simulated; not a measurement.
{"formula": "KTaO3", "space_group": "Pm-3m", "property": "the gap in a hybrid whose exact exchange follows the crystal's screening at every distance", "method": {"name": "a range-separated dielectric-dependent hybrid, starting from the crystal as relaxed in r²SCAN", "program": "dft", "run_in": "DD-RSH-CAM with spin–orbit coupling", "in_general": "DD-RSH-CAM (Chen et al., 2018, Phys. Rev. Materials 2, 073803) has full exact exchange at short range, and at long range a share 1/ε∞, by r²SCAN. Elements beyond Ni bring spin–orbit coupling, except beside some lanthanides. Zero-point motion is omitted. On 37 semiconductors without O or Cu, at measured cells, its mean error was 0.16 eV, and plain HSE06's 0.22. Many oxides' gaps are 0.5 to 1 eV too wide. The DFT code gives the permittivity, the screening and the levels. Our own scripts fit the range, and find the band edges, taking levels between the k-mesh's points from a like hybrid of shorter range.", "caveats": ["Where a band edge is made of d levels whose shell isn't full, DD-RSH-CAM's gap can be far too wide: by 1 to 3 eV in the monoxides from MnO to NiO (Liu et al., 2020, J. Phys.: Condens. Matter 32, 015502). In our tests it is 0.7 eV too wide in TiO₂, whose shell is empty, and in LiCoO₂, whose cobalt has no moment, it is 6.5 eV where HSE06 gives 4.2."]}, "notes": ["The DFT code calculated the crystal as relaxed in r²SCAN, with no atom moved, and made its orbitals self-consistent in the dielectric-dependent hybrid DD-RSH-CAM. Here its share of exact exchange falls from 100% at short range to 20.4% at long range, and the rest is PBE's. The share is half way down when two electrons are 0.34 Å apart.", "The share at long range is the inverse of the electronic permittivity, which by perturbation theory in r²SCAN is 4.91.", "Where a band edge is made of d levels whose shell isn't full, DD-RSH-CAM's gap can be far too wide: by 1 to 3 eV in the monoxides from MnO to NiO (Liu et al., 2020, J. Phys.: Condens. Matter 32, 015502). In our tests it is 0.7 eV too wide in TiO₂, whose shell is empty, and in LiCoO₂, whose cobalt has no moment, it is 6.5 eV where HSE06 gives 4.2."], "structure": {"cell": {"a": 3.99}, "sites": [["K", "1a", 0, 0, 0], ["Ta", "1b", 0.5, 0.5, 0.5], ["O", "3c", 0, 0.5, 0.5]], "relaxed_in": "r²SCAN", "starting_structure": "a measured one from the Crystallography Open Database"}, "values": {"band_gap_by_DD-RSH-CAM_in_eV": 4.44, "excess_of_the_least_direct_gap_over_the_band_gap_by_DD-RSH-CAM_in_eV": 0.62, "electronic_permittivity_by_r²SCAN": 4.91, "inverse_range_of_the_screening_in_Å⁻¹": 1.4}, "notes_on_the_results": {"notes": ["The inverse range, μ = 1.40 Å⁻¹, is fitted to the screening, as calculated at 250 wavevectors in the random-phase approximation on r²SCAN's bands.", "Band gap in DD-RSH-CAM, with spin–orbit coupling: 4.44 eV, indirect, from R to Γ. The least direct gap is 5.06 eV, at Γ. Without the coupling the band gap is 4.56 eV."]}, "run_times": {"this_calculation": ["r²SCAN DFPT permittivity and Born charges with their ground state (5 atoms, 128 k-points, 128-point k-mesh for the field's response in a reduced basis): 72 s on 4 vCPUs (Intel Xeon).", "RPA@r²SCAN dielectric matrix at one q-point with its ground state (5 atoms, 2×2×2 k-mesh, 570 empty bands, 150 eV screening cutoff): 4 s on 4 vCPUs (Intel Xeon).", "DD-RSH-CAM single point (5 atoms, 128 k-points): 15 s on 16 vCPUs (Intel Xeon).", "DD-RSH-CAM+SOC single point (5 atoms, 128 k-points): 37 s on 16 vCPUs (AMD EPYC).", "Together these used 19 vCPU-minutes."]}}